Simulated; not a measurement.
{"formula": "YPtSn", "space_group": "P-62m", "property": "phonon-limited electrical resistivity", "method": {"name": "Harmonic phonons and their coupling to the electrons by linear response in PBEsol, with spin–orbit coupling, and then the Boltzmann equation, whose result our own script scales to the converged plasma energy", "program": "dft", "known_error": "In our tests on 16 heavy metals it gave 0.6 to 1.3 times the measured resistivities, and typically 0.85 times."}, "notes": ["The mesh of phonons stands for a supercell 12 Å wide. The electrons' smearing of 0.4 eV, with which the phonons were calculated, can hide a weak charge-density wave. For the sums over the Fermi surface, the phonons and their coupling were interpolated onto a much denser mesh.", "The resistivity that is given without an axis is the inverse of the conductivity's mean over directions, the mean free path is a mean too, and the plasma energy a root mean square.", "In our tests on 19 superconductors, which were without spin–orbit coupling, λ in PBEsol missed the value inferred from experiment by a factor of 1.4 on average.", "It's in PBEsol since we don't run r²SCAN's linear response with spin–orbit coupling."], "caution": "Some of these results are doubtful; see the notes after them.", "structure": {"cell": {"a": 7.483, "c": 4.017}, "sites": [["Y", "3f", 0.4052, 0, 0], ["Pt", "1a", 0, 0, 0], ["Pt", "2d", "1/3", "2/3", 0.5], ["Sn", "3g", 0.7413, 0, 0.5]], "relaxed_in": "r²SCAN", "starting_structure": "a calculated one from the Open Quantum Materials Database"}, "values": {"resistivity_300K_microohm_cm": 34, "resistivity_by_axis_300K_microohm_cm": {"a": 54, "c": 20}, "resistivity_rise_300K_percent_per_K": 0.35, "resistivity_77K_microohm_cm": 6.8, "resistivity_of_8nm_wire_along_best_of_three_axes_300K_microohm_cm": 29, "current_weighted_mean_free_path_300K_nm": 10, "drude_lifetime_300K_fs": 19, "electronic_thermal_conductivity_by_wiedemann_franz_300K_W_per_m_K": 22, "plasma_energy_eV": 2.8, "plasma_energy_by_axis_eV": {"a": 2.1, "c": 3.8}, "root_mean_square_fermi_speed_1e6_m_per_s": 0.45, "states_of_both_spins_at_fermi_level_per_eV_per_atom": 0.31, "electron_phonon_coupling_lambda": 0.2, "transport_electron_phonon_coupling": 0.24, "phonon_energy_below_which_half_of_the_transport_coupling_lies_meV": 10, "phonon_energy_below_which_half_of_the_resistivity_at_77K_lies_meV": 9.5}, "ground_state": {"method": "r²SCAN", "program": "dft", "energy_above_hull_meV_per_atom": 0, "magnetic_order": "none"}, "notes_on_the_results": {"notes": ["The values aren't for the structure given, but for the one to which it relaxes again in PBEsol without spin–orbit coupling, where its volume is 2.5% smaller.", "In μΩ cm, the resistivity is 1207 times the transport coupling, λ_tr, over the square of the plasma energy in eV, times 0.98 for how fully 300 K excites the phonons, and times 0.92 for the rest: the current favours the states that scatter least, and the bands change within kT of the Fermi level. The rise with temperature and the value at 77 K are by Ziman's formula, which at 77 K lay 10 to 80% above the full Boltzmann equation in our tests.", "The wire is a square one along c, the best of three directions at right angles, whose walls scatter every electron diffusely. Wires in other directions may differ: in our two tests on cubic metals, they gave up to 7% more in NiAl, and about twice as much in ReO₃.", "The mean free path isn't scaled to the converged plasma energy, and its convergence with the mesh for the Fermi surface wasn't checked. With an eighth of the points on the mesh for the Fermi surface, the resistivity comes out within 1%, and the wire's differs by 1%. The full mesh's density of states is within 3% of the converged one. The phonons' own mesh wasn't refined. At q = (0, 0, 0.5) and q = (0.5, 0, 0.5) in the reciprocal axes of the cell that is given, where a distortion would double the primitive cell, the phonons are merely interpolated, so an instability there could be missed."]}, "run_times": {"this_property": ["PBEsol single point, 2 runs (9 atoms): 7 s (54 k-points) and 16 s (637 k-points) on 4 vCPUs (AMD EPYC).", "PBEsol relaxation (9 atoms, 225 k-points, 5 steps): 18 s on 4 vCPUs (AMD EPYC).", "PBEsol+SOC DFPT electron–phonon coupling with its ground state, Boltzmann resistivity and Eliashberg equations (9 atoms, 324 k-points, 12-point q-mesh, 6,144-point fine k- and q-mesh): 28 min on 60 vCPUs (Intel Xeon).", "Together these used 28 vCPU-hours."]}}